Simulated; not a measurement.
{"formula": "BaSr2S3", "space_group": "P-3m1", "property": "Seebeck coefficient against doping and temperature", "of": {"carriers": "holes"}, "method": {"name": "Boltzmann equation at a constant relaxation time, on HSE06's bands with spin–orbit coupling, as our own script fitted them to its levels and r²SCAN's", "program": "The DFT code and BoltzTraP2 26.3.1", "known_error": "In our only tests with gaps over 1 eV in r²SCAN, on three oxides and TiCoSb, whose gaps reach 2.2 eV, it fell short of all 14 measured coefficients, typically by a third. Our checks add no k-points between the lines that a note describes, so a value can occasionally be off by several times what they show, above all where many bands cross near an edge, as in a supercell."}, "notes": ["Each mass is that of one parabolic band with as many holes and the same conductivity or Seebeck coefficient.", "The values without an axis are for grains of all orientations side by side.", "While one sign of carrier conducts, the coefficient depends on how the relaxation time changes with energy, and not on its length. The second set of values has scattering in proportion to the density of states, which in doped crystals missed measurements by more, nearly always falling short, and sometimes had the wrong sign.", "Doping only moves the Fermi level in the static crystal's bands, which is crude at 10²¹ per cm³. Phonon drag and polarons are left out, and whether the crystal can be so doped or so heated isn't calculated.", "The remaining notes are on the crystal's structure and ground state.", "The gap in r²SCAN+rVV10 is typically 20 to 30% too narrow, by our tests."], "caution": "Some of these results are doubtful; see the notes after them.", "structure": {"cell": {"a": 4.338, "c": 10.658}, "sites": [["Ba", "1a", 0, 0, 0], ["Sr", "2d", "1/3", "2/3", 0.3396], ["S", "1b", 0, 0, 0.5], ["S", "2d", "1/3", "2/3", 0.8206]], "relaxed_in": "r²SCAN+rVV10", "starting_structure": "a calculated one from the Open Quantum Materials Database"}, "values": {"net_doping_per_cm3": [1e+18, 1e+19, 1e+20, 1e+21], "seebeck_coefficient_microvolt_per_K": {"300 K": [542, 347, 170, 70], "600 K": [664, 467, 277, 128], "900 K": [740, 542, 347, 175]}, "seebeck_coefficient_with_scattering_by_density_of_states_microvolt_per_K": {"300 K": [460, 268, 105, 26], "600 K": [572, 375, 188, 53], "900 K": [640, 443, 249, 86]}, "seebeck_coefficient_by_axis_microvolt_per_K": {"a": {"300 K": [544, 348, 170, 73], "600 K": [667, 470, 280, 131], "900 K": [742, 544, 349, 177]}, "c": {"300 K": [539, 344, 169, 64], "600 K": [659, 462, 272, 122], "900 K": [734, 536, 342, 172]}}, "conductivity_over_relaxation_time_1e18_per_ohm_m_s": {"300 K": [0.03, 0.3, 2.8, 24], "600 K": [0.026, 0.26, 2.5, 22], "900 K": [0.022, 0.22, 2.2, 20]}, "conductivity_over_relaxation_time_by_axis_1e18_per_ohm_m_s": {"a": {"300 K": [0.029, 0.29, 2.8, 24], "600 K": [0.026, 0.26, 2.5, 23], "900 K": [0.023, 0.23, 2.3, 21]}, "c": {"300 K": [0.03, 0.3, 2.8, 23], "600 K": [0.026, 0.26, 2.5, 21], "900 K": [0.022, 0.22, 2.1, 19]}}, "fermi_level_below_the_valence_band_top_eV": {"300 K": [-0.09, -0.03, 0.05, 0.2], "600 K": [-0.25, -0.13, 0.0, 0.17], "900 K": [-0.45, -0.27, -0.08, 0.13]}, "conductivity_mass_in_electron_masses": {"300 K": [0.95, 0.95, 1.0, 1.2], "600 K": [1.1, 1.1, 1.1, 1.3], "900 K": [1.3, 1.3, 1.3, 1.4]}, "seebeck_mass_in_electron_masses": {"300 K": [1.5, 1.5, 1.6, 2.4], "600 K": [1.9, 1.9, 2.0, 2.5], "900 K": [2.2, 2.2, 2.3, 2.6]}, "highest_power_factor_over_relaxation_time_1e10_W_per_m_K2_s": {"300 K": 12, "600 K": 37, "900 K": 61}, "doping_at_that_power_factor_per_cm3": {"300 K": 9e+20, "600 K": 1e+21, "900 K": 1e+21}, "seebeck_coefficient_at_that_power_factor_microvolt_per_K": {"300 K": 72, "600 K": 128, "900 K": 175}, "with_a_coefficient_of_at_least_100_microvolt_per_K": {"highest_power_factor_over_relaxation_time_1e10_W_per_m_K2_s": {"300 K": 9.9}, "doping_at_that_power_factor_per_cm3": {"300 K": 4e+20}, "seebeck_coefficient_at_that_power_factor_microvolt_per_K": {"300 K": 101}}, "gap_of_these_bands_eV": 3.19}, "ground_state": {"method": "r²SCAN+rVV10", "program": "dft", "energy_above_hull_meV_per_atom": 12, "magnetic_order": "none"}, "notes_on_the_results": {"notes": ["The bands are r²SCAN's, corrected by a fit to HSE06's own levels at 55 k-points. Near the edges the fit misses a point that is left out of it by about 1 meV, on average.", "The bands have a gap of 3.19 eV, against a gap of 2.65 eV in r²SCAN with spin–orbit coupling.", "Within 0.3 eV of their top, the valence bands have maxima at Γ (one valley), at Γ (one valley, 0.02 eV lower) and at Γ (one valley, 0.14 eV lower).", "The sums count the calculated bands' states within 1.2 eV of the band edges, with BoltzTraP2's limit on the Fermi function's argument (fd._FD_XMAX) set to 60. For the second set, our script finds the mean squared velocity at each energy in bins of 0.005 meV, on up to eight randomly shifted k-meshes.", "BoltzTraP2 interpolated the bands from 567 k-points that symmetry leaves distinct, and misses further points near the edges by about 1 meV. The crystal's lattice planes lie up to 10.7 Å apart, so each k-point near a band edge was put on a line of 12 across the zone, at right angles to those planes. As a check, the sums were repeated with lines of half as many, and with a Fourier series that is smoother from one line to the next, each time with other random shifts. That changes the given tables of Seebeck coefficients and conductivities by 3% or less, with a coefficient's size taken as at least 86 μV/K and at most 500.", "The highest power factor is sought among the dopings of 10¹⁷ to 10²¹ per cm³ that give the coefficient the carriers' own sign, and leave the Fermi level within 0.5 eV of the gap. At 600 and 900 K it is still rising at one of those limits. At 300 K its coefficient is under 100 μV/K in size, so the carriers' own conduction of heat would leave a poor thermoelectric."]}, "run_times": {"this_property": ["r²SCAN single point, 2 runs (6 atoms): 5 s (81 k-points) and 8 s (243 k-points) on 4 vCPUs (AMD EPYC).", "r²SCAN single point with band energies, 2 runs (6 atoms, 81 k-points): 6 s (bands at 11 k-points) and 11 s (bands at 58 k-points) on 4 vCPUs (AMD EPYC).", "r²SCAN+SOC single point with band energies, 3 runs (6 atoms, 81 k-points): from 9 s (bands at 31 k-points) to 25 s (bands at 125 k-points) on 16 vCPUs, summing to 58 s.", "r²SCAN+SOC single point with band energies, 2 runs (6 atoms, 81 k-points): 12 s (bands at 4 k-points) and 15 s (bands at 7 k-points) on 4 vCPUs (Intel Xeon).", "Gaussian-process model of a hybrid's correction to the bands, 3 runs: 1 to 2 s each on 4 vCPUs (AMD EPYC), summing to 5 s.", "HSE06+SOC single point with band energies, 2 runs (6 atoms, 36 k-points, light settings): 1.9 min (bands at 20 k-points) and 1.9 min (bands at 28 k-points) on 16 vCPUs (Intel Xeon).", "r²SCAN+SOC single point with band energies, 2 runs (6 atoms, 81 k-points, bands at 175 k-points): 32 to 40 s each on 16 vCPUs (Intel Xeon).", "BoltzTraP2, band interpolation and Boltzmann transport, 3 runs (6 atoms, 10 bands): from 22 s (567 irreducible k-points) to 26 s (447 irreducible k-points) on 4 vCPUs (AMD EPYC), summing to 70 s.", "BoltzTraP2, band interpolation and search for valleys (6 atoms, 10 bands, 223 irreducible k-points): 5 s on 4 vCPUs (AMD EPYC).", "Together these used 1.7 vCPU-hours."]}}